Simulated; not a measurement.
{"formula": "Cr3RhIr2", "space_group": "Imma", "property": "altermagnetism and spin splitting", "method": {"name": "r²SCAN", "program": "dft", "known_error": "Its classing of a given order agreed with a second analysis for all 137 antiferromagnets in our tests, so it is as sure as the calculated order and structure."}, "notes": ["The values leave out spin–orbit coupling.", "The remaining notes are on the crystal's structure and ground state.", "r²SCAN puts the magnetic metals Cr, Fe and Co too low in energy beside many of their compounds, so one that has been made can seem unstable, most of all where that element is among its competing phases.", "r²SCAN can give a metal moments that are too large, or that the real one lacks, and can choose the wrong order.", "r²SCAN's large moments on Cr made several metals' volumes over 5% too large in our tests."], "values": {"is_altermagnet": false, "largest_spin_moment_within_a_sphere_μB": 2.74, "best_other_order_less_best_altermagnet_meV_per_magnetic_atom": -101}, "structure": {"cell": {"a": 3.843, "b": 7.376, "c": 11.527}, "sites": [["Cr", "4a", 0, 0, 0], ["Cr", "8h", 0, 0, 0.3336], ["Rh", "4e", 0, 0.25, 0.833], ["Ir", "4e", 0, 0.25, 0.166], ["Ir", "4e", 0, 0.25, 0.501]], "relaxed_in": "r²SCAN", "starting_structure": "a calculated one from the Alexandria database"}, "ground_state": {"method": "r²SCAN", "program": "dft", "energy_above_hull_meV_per_atom": 13, "magnetic_order": "antiferromagnetic"}, "notes_on_the_results": {"notes": ["In the calculated order, spins are opposed in all of the Cr1–Cr2 pairs at 2.72 Å and in all of the Cr2–Cr2 pairs at 2.72 Å. An element's sites are numbered as they come in the structure. The real crystal's pattern can be another.", "It isn't an altermagnet, since a translation takes one spin's atoms to the other's, which makes the two spins' bands the same at every k-point. Of the orders that were searched, the best altermagnet lies 101 meV per Cr higher. That compares the best order of each sort on the structure and k-points of the search's rougher runs, and so leaves out what each gains by relaxing."]}}